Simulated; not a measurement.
{"formula": "Au4InSn3", "space_group": "P2/c", "property": "Mössbauer parameters", "of": {"nucleus": "197Au"}, "method": {"name": "r²SCAN", "program": "dft", "known_error": "Those of linear gold(I) were 11 to 38% too small, and those of square-planar gold(III) up to 1.9 mm/s off, most of all where the measured one is near zero."}, "notes": ["Spin–orbit coupling is left out, which can move the gradients at and beside Au, In and Sn. In our tests it moved some heavy elements' by next to nothing, and Bi's in Bi₂Se₃ by over half.", "The line was fitted to shifts from −1.47 to +2.45 mm/s, so one outside that range may be further off."], "caution": "Some of these results are doubtful; see the notes after them.", "structure": {"cell": {"a": 6.994, "b": 8.314, "c": 6.785, "beta": 111.35}, "sites": [["Au", "4g", 0.2496, 0.125, 0.5005], ["Au", "4g", 0.2505, 0.3748, -0.0004], ["In", "2e", 0, 0.8755, 0.25], ["Sn", "2e", 0, 0.3745, 0.25], ["Sn", "2f", 0.5, 0.1245, 0.25], ["Sn", "2f", 0.5, 0.6256, 0.25]], "relaxed_in": "r²SCAN", "starting_structure": "a calculated one from the Alexandria database"}, "values": {"sites": {"Au1": {"isomer_shift_mm_per_s": null, "quadrupole_splitting_mm_per_s": -0.6, "Vzz_1e21_V_per_m2": -5.41, "asymmetry": 0.57, "Vzz_axis": "at 25° to its shortest bond (to Sn)"}, "Au2": {"isomer_shift_mm_per_s": null, "quadrupole_splitting_mm_per_s": 0.56, "Vzz_1e21_V_per_m2": 5.19, "asymmetry": 0.28, "Vzz_axis": "at 80° to its shortest bond (to Sn)"}}}, "ground_state": {"method": "r²SCAN", "program": "dft", "energy_above_hull_meV_per_atom": 51, "magnetic_order": "none"}, "notes_on_the_results": {"notes": ["The parameters are for atoms at rest. Velocities are for the γ ray of 77.3 keV. The splitting has the sign of eQVzz, for the ground level's tabulated quadrupole moment Q of +547 mb (Stone, IAEA, INDC(NDS)-0833, 2021). A site's number counts its element's sites in the structure's order.", "At Au1 the isomer shift comes out as +5.41 mm/s.", "At Au2 the isomer shift comes out as +5.25 mm/s.", "At Au2, a coarser mesh of k-points changes the quadrupole splitting by 0.08 mm/s.", "By Löwdin's projections in the DFT code, Au1's d orbitals hold 9.63 electrons, and dxy + dx²−y² − (dxz + dyz)/2 − dz² is +0.02, with z along the axis of Vzz; Au2's d orbitals hold 9.63 electrons, and dxy + dx²−y² − (dxz + dyz)/2 − dz² is −0.02, with z along the axis of Vzz. These counts move charge from anions to cations, so they compare only between sites with like neighbours, and to about 0.03 electron. A positive imbalance makes Vzz more positive, but uneven p orbitals, which aren't counted, often outweigh it.", "The isomer shift is against a source in Pt, from the density at the nucleus by a straight line that is fitted to the measured shifts of 12 sites. It misses those by nearly a fifth of their range, so the shift isn't given as a value."]}, "run_times": {"this_property": ["r²SCAN single point with electric field gradients (16 atoms, 504 k-points): 52 s on 16 vCPUs (Intel Xeon).", "r²SCAN single point with electric field gradients on a coarser k-mesh as a check (16 atoms, 252 k-points): 3.0 min on 4 vCPUs (Intel Xeon).", "r²SCAN single point (16 atoms, 240 k-points): 49 s on 16 vCPUs (Intel Xeon).", "Together these used 39 vCPU-minutes."]}}